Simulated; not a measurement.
{"formula": "Ag3BiCl7", "space_group": "Cm", "property": "magnetic ordering temperature, exchange couplings and magnons", "method": {"name": "r²SCAN+rVV10 fit to collinear orders' energies, with a classical Monte Carlo", "program": "The DFT code and UppASD 6.0.2", "known_error": "Our tests had too few crystals with such spins to give its error."}, "notes": ["The couplings are from the energies of collinear orders, with the relaxed crystal held. 10 runs were made, in cells of up to 22 atoms. The k-meshes have 30 to 42 points.", "The magnons are from linear spin-wave theory without anisotropy.", "The Curie–Weiss temperature is much rougher than an ordering temperature, and can have the wrong sign where couplings compete.", "A coupling's neighbours are the number of such pairs that an atom of its first site has, on average.", "With the same couplings, quantum spins S would have mean-field and Curie–Weiss temperatures (S + 1)/S times as large as these classical ones.", "An element's sites are numbered as they come in the structure.", "The values leave out spin–orbit coupling.", "The remaining notes are on the crystal's structure and ground state.", "r²SCAN+rVV10 can choose the wrong magnetic order, or give one to a crystal that really has none."], "caution": "The crystal's structure or ground state is in some doubt; see the notes after the results.", "structure": {"cell": {"a": 11.198, "b": 7.944, "c": 7.289, "beta": 118.76}, "sites": [["Ag", "2a", 0, 0, 0], ["Ag", "4b", 0.0966, 0.2991, 0.6305], ["Bi", "2a", 0.4585, 0, 0.0321], ["Cl", "2a", 0.1725, 0, 0.8149], ["Cl", "2a", 0.4036, 0, 0.3653], ["Cl", "2a", 0.6835, 0, 0.966], ["Cl", "4b", 0.0924, 0.2201, 0.2745], ["Cl", "4b", 0.3826, 0.2692, 0.7423]], "relaxed_in": "r²SCAN+rVV10", "starting_structure": "a calculated one from the Alexandria database"}, "values": {"neel_temperature_K": 11, "mean_field_temperature_K": 16, "curie_weiss_temperature_K": 5.8, "model_keeps_the_order": true, "magnon_bandwidth_meV": 13, "fastest_magnon_speed_km_per_s": 4.7, "slowest_magnon_speed_km_per_s": 1.4, "mean_spins_with_what_they_induce_μB": {"Ag1": 1.0}, "chief_couplings": [{"pair": "Ag1–Ag1", "distance_Å": 6.86, "neighbours": 4, "spins": "parallel", "J_meV": 0.11}, {"pair": "Ag1–Ag1", "distance_Å": 7.29, "neighbours": 2, "spins": "opposed", "J_meV": -0.06}, {"pair": "Ag1–Ag1", "distance_Å": 7.81, "neighbours": 4, "spins": "opposed", "J_meV": -0.31}, {"pair": "Ag1–Ag1", "distance_Å": 7.94, "neighbours": 2, "spins": "parallel", "J_meV": 1.21}]}, "ground_state": {"method": "r²SCAN+rVV10", "program": "dft", "energy_above_hull_meV_per_atom": 55, "magnetic_order": "antiferromagnetic"}, "notes_on_the_results": {"notes": ["They are fitted to E = −Σ J e·e over pairs of unit vectors, so a positive J favours parallel spins. There are 4 couplings, out to 7.9 Å, which take in those of longer bonds. The fit misses the energies by 0.01 meV per spin, where those energies span 3.4 meV per spin. Divalent silver is like divalent copper, for which KCuF₃ came out over four times too warm, and it has hardly been tested here.", "All of one atom's couplings add up to: Ag1 +4.19 meV. In such a sum each counts as positive where it favours this order. In the model, parallel spins lie 1.3 meV per spin above this order, with the structure held.", "In the model this order is stable against every small turn, so no spiral, canting or other order lies lower.", "The remaining notes are on the crystal's structure and ground state.", "The crystal's relaxation moved far from the starting structure.", "The crystal's strongest bonds, judged by their lengths, formed layers before its relaxation, and now form a three-dimensional network.", "In r²SCAN+rVV10, a gap as narrow as this crystal's is often half the real one, or less."]}, "run_times": {"this_property": ["r²SCAN+rVV10 single point, 10 runs (22 atoms, spin-polarised): from 11 s (36 k-points) to 57 s (40 k-points) on 16 vCPUs, summing to 5.8 min.", "UppASD, classical Heisenberg Monte Carlo temperature scan with the model's ground state and spin waves (2 spins and 12 couplings per cell, supercells of some thousands of spins): 16 s on 16 vCPUs (Intel Xeon).", "Together these used 97 vCPU-minutes."]}}